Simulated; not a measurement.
{"formula": "SrEr2S4", "space_group": "Pnma", "property": "relaxed structure and formation energy", "method": {"name": "r²SCAN", "program": "our DFT code", "known_error": "On compounds of trivalent lanthanides with 4f in the core in our tests, it missed measured volumes by 1.5% and five formation enthalpies by 0.1 eV per atom on average. Its competing phases and elements may have used any of our builds. Put on one zero, their energies agreed within 0.13 meV per atom in nine of ten, but about one magnetic run in fifty ended in another state."}, "notes": ["A learned potential took the relaxation's first steps, and DFT finished it. No distortion of lower symmetry was looked for, except any that an order of spins or orbitals brings, so the crystal may be unstable against one.", "The hull is built from a list of measured and predicted phases of these elements, in the same method. Most of those were relaxed by a learned potential and then loosely by DFT, which in a few left the potential's cell as it was.", "A label such as Er1 counts that element's sites, in the structure's order.", "Er is calculated as trivalent, with its 4f electrons held in the core, so their moment and levels are left out. Its PAW file is pslibrary's, regenerated with an added f projector that was set by agreement with VASP.", "Holding 4f in the core leaves false steps in formation energy from one lanthanide to the next. The energy above the hull mostly cancels these steps. A frozen 4f shell overstates the lanthanides' contraction. In our r²SCAN tests against measured cells, insulators' volumes were typically 2% too large with Pr or Nd and 1 to 2% too small with Dy to Tm, against 0.5% too large with Y, La or Lu.", "The gap in r²SCAN is usually too narrow, but the 4f levels that are left out, above all Pr's and Tb's, can really lie inside a wide gap, and make the real one narrower still."], "structure": {"cell": {"a": 11.975, "b": 3.95, "c": 14.222}, "sites": [["Sr", "4c", 0.2412, 0.25, 0.1627], ["Er", "4c", 0.0649, 0.25, 0.3895], ["Er", "4c", 0.0819, 0.25, 0.8999], ["S", "4c", 0.0867, 0.25, 0.5773], ["S", "4c", 0.2941, 0.25, 0.8288], ["S", "4c", 0.3722, 0.25, 0.5276], ["S", "4c", 0.475, 0.25, 0.2841]], "relaxed_in": "r²SCAN", "before_relaxation": {"source": "a calculated one from the Materials Project", "space_group": "Pnma", "cell": {"a": 11.968, "b": 3.952, "c": 14.214}, "sites": [["Sr", "4c", 0.2415, 0.25, 0.1626], ["Er", "4c", 0.0656, 0.25, 0.3896], ["Er", "4c", 0.0815, 0.25, 0.8997], ["S", "4c", 0.0861, 0.25, 0.5775], ["S", "4c", 0.2936, 0.25, 0.8288], ["S", "4c", 0.3719, 0.25, 0.5273], ["S", "4c", 0.4755, 0.25, 0.284]]}}, "values": {"formation_energy_eV_per_atom": -2.469, "energy_above_hull_meV_per_atom": 0, "band_gap_eV": 2.2, "gap_is_direct": true, "least_direct_gap_eV": 2.2, "density_g_per_cm3": 5.43, "volume_Å3_per_atom": 24.02, "magnetic_order_without_4f_moments": "none", "dimensions_of_bonding": 3, "is_polar": false, "nearest_neighbours_Å": {"Er–S": 2.66, "Sr–S": 3.07}, "neighbours": {"Sr": "8 S at 3.07 to 3.29 Å", "Er1 and Er2": "6 S at 2.66 to 2.74 Å [ErS₆ octahedron, angles 84 to 105°]", "S1 and S3": "3 Er at 2.68 to 2.74 Å and 2 Sr at 3.07 to 3.10 Å", "S2": "3 Er (1 at 2.73 and 2 at 2.74 Å) and 2 Sr at 3.11 Å", "S4": "3 Er (2 at 2.66 and 1 at 2.69 Å) and 2 Sr at 3.28 and 3.29 Å"}, "shortest_distances_of_other_pairs_Å": {"Sr–Er": 3.85, "Sr–Sr": 3.95, "Er–Er": 3.95}, "lowest_mixture_of_other_formulas": [{"formula": "Er2S3", "space_group": "Ia-3", "share_of_atoms": 0.714, "formation_energy_eV_per_atom": -2.407, "structure_is_by_analogy": true}, {"formula": "SrS", "space_group": "Fm-3m", "share_of_atoms": 0.286, "formation_energy_eV_per_atom": -2.464, "structure_is_from": "the Materials Project"}], "energy_above_that_mixture_meV_per_atom": -46}, "measured": ["Measured: band gap 3.54 eV (orthorhombic).", "Measured: density 5.47 g/cm³ (CaFe2O4 type, X-ray density)."], "notes_on_the_results": {"notes": ["Through its 8 S, Sr shares faces with 2 Sr and 2 Er, edges with 5 Er, and corners with 2 Sr and 8 Er. Through its 6 S, Er1 shares faces with 2 Sr, edges with 4 Er, and corners with 6 Sr and 4 Er (Er–S–Er 117 to 132°). Through its 6 S, Er2 shares edges with 5 Sr and 4 Er, and corners with 2 Sr and 4 Er (Er–S–Er 117 to 132°).", "The formation energy is relative to fcc Sr (ferromagnetic in r²SCAN, unlike the real metal; the moments lower that metal by about 8 meV per Sr atom), hcp Er (taken without spin, though weak 5d moments would lower that metal by about 20 meV per atom in r²SCAN with 4f frozen) and orthorhombic S₈.", "The Er₂S₃ in the mixture lies 11 meV per atom below a measured form, which is in space group P2_1/m (COD 1526828).", "Learned potentials relaxed some other structures of this formula and put them higher, and DFT didn't calculate them. The nearest are in space groups Fd-3m and I-42d, and are estimated to lie about 95 and 100 meV per atom higher.", "The relaxed crystal is itself among the listed phases, one from the Materials Project, and the Materials Project or the COD lists a sample in its space group.", "No moments survive from a start with parallel spins.", "The band gap is direct, at Γ."]}, "run_times": {"relaxation_and_ground_state": ["The learned potential PET-OMat, first guess at the structure, which DFT may not use (28 atoms): 10 s on 4 vCPUs (AMD EPYC).", "Our DFT code, r²SCAN single point (28 atoms, 20 k-points, spin-polarised): 37 s on 4 vCPUs (AMD EPYC).", "Our DFT code, r²SCAN single point (28 atoms, 56 k-points): 16 s on 16 vCPUs (AMD EPYC).", "Our DFT code, r²SCAN relaxation (28 atoms, 20 k-points, 5 steps): 13 s on 16 vCPUs (AMD EPYC).", "Our DFT code, r²SCAN single point with band energies (28 atoms, 12 k-points, bands at 64 k-points): 27 s on 16 vCPUs (AMD EPYC).", "Our DFT code, r²SCAN single point with band energies (28 atoms, 12 k-points, bands at 5 k-points): 29 s on 4 vCPUs (AMD EPYC).", "Together these used 20 vCPU-minutes."]}}